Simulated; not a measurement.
{"formula": "Ta6Nb2Au", "space_group": "C2/m", "property": "relaxed structure and formation energy", "method": {"name": "r²SCAN", "program": "our DFT code", "known_error": "On alloys and other crystals with few anions or none in our tests, it missed measured formation enthalpies by 0.05 eV per atom and volumes by 1.5% on average. Its competing phases and elements may have used any of our builds. Put on one zero, their energies agreed within 0.13 meV per atom in nine of ten, but about one magnetic run in fifty ended in another state."}, "notes": ["A learned potential took the relaxation's first steps, and DFT finished it. No distortion of lower symmetry was looked for, except any that an order of spins or orbitals brings, so the crystal may be unstable against one.", "The values with spin–orbit coupling rest on a further run, with no atom moved. All the others leave it out. In our tests on six compounds, our DFT code and VASP differed by 0.01 eV per atom on average in the coupling's effect on the formation energy.", "The hull is built from a list of measured and predicted phases of these elements, in the same method. Most of those were relaxed by a learned potential and then loosely by DFT, which in a few left the potential's cell as it was.", "In our tests the cohesive energies of 22 transition metals missed by 0.4 eV per atom on average, and a compound carries its elements' errors in proportion.", "The states at the Fermi level are averaged over about 0.1 eV.", "A label such as Ta1 counts that element's sites, in the structure's order.", "The formation energy is relative to bcc Ta, bcc Nb and fcc Au.", "Our list of phases has no other structure of this formula, so none was compared."], "structure": {"cell": {"a": 13.487, "b": 4.673, "c": 5.465, "beta": 110.93}, "sites": [["Ta", "4i", 0.2256, 0, 0.1108], ["Ta", "4i", 0.335, 0, 0.6657], ["Ta", "4i", 0.4433, 0, 0.2313], ["Nb", "4i", 0.1135, 0, 0.5593], ["Au", "2a", 0, 0, 0]], "relaxed_in": "r²SCAN", "before_relaxation": {"source": "a calculated one from the Alexandria database", "space_group": "C2/m", "cell": {"a": 13.571, "b": 4.695, "c": 5.481, "beta": 110.71}, "sites": [["Ta", "4i", 0.2257, 0, 0.11], ["Ta", "4i", 0.3349, 0, 0.6653], ["Ta", "4i", 0.4431, 0, 0.2315], ["Nb", "4i", 0.1135, 0, 0.5601], ["Au", "2a", 0, 0, 0]]}}, "values": {"formation_energy_eV_per_atom": -0.023, "energy_above_hull_meV_per_atom": 46, "cohesive_energy_eV_per_atom": 7.14, "band_gap_eV": 0.0, "states_at_fermi_level_per_eV_per_atom": 0.79, "unenhanced_sommerfeld_coefficient_mJ_per_K2_per_mol_of_atoms": 1.85, "density_g_per_cm3": 15.16, "volume_Å3_per_atom": 17.87, "magnetic_order": "none", "formation_energy_with_spin_orbit_eV_per_atom": -0.037, "band_gap_with_spin_orbit_eV": 0.0, "states_at_fermi_level_with_spin_orbit_per_eV_per_atom": 0.78, "dimensions_of_bonding": 3, "is_polar": false, "nearest_neighbours_Å": {"Ta–Ta": 2.77, "Ta–Nb": 2.83, "Ta–Au": 2.88}, "neighbours": {"Ta1": "9 Ta (6 at 2.77 to 2.89 and 3 at 3.26 to 3.33 Å), 4 Nb (1 at 2.85, 2 at 3.26 and 1 at 3.31 Å) and 1 Au at 2.88 Å", "Ta2": "3 Nb (1 at 2.83 and 2 at 2.84 Å), 9 Ta at 2.84 to 3.32 Å and 2 Au at 3.29 Å", "Ta3": "8 Ta at 2.77 to 3.39 Å, 4 Nb (2 at 2.83 and 2 at 3.32 Å) and 2 Au at 2.89 Å", "Nb": "11 Ta (6 at 2.83 to 2.85 and 5 at 3.26 to 3.32 Å), 2 Au at 2.89 and 3.28 Å and 1 Nb at 2.89 Å", "Au": "10 Ta (2 at 2.88, 4 at 2.89 and 4 at 3.29 Å) and 4 Nb (2 at 2.89 and 2 at 3.28 Å)"}, "lowest_mixture_of_other_formulas": [{"formula": "Ta8Au", "space_group": "I4/mmm", "share_of_atoms": 0.5, "formation_energy_eV_per_atom": -0.062, "structure_is_from": "Alexandria"}, {"formula": "TaNb12Au3", "space_group": "Pmmm", "share_of_atoms": 0.296, "formation_energy_eV_per_atom": -0.121, "structure_is_by_analogy": true}, {"formula": "Ta", "space_group": "P-42_1m", "share_of_atoms": 0.204, "formation_energy_eV_per_atom": -0.01, "lies_below_the_elements_reference": true, "structure_is_from": "the Materials Project"}], "energy_above_that_mixture_meV_per_atom": 46}, "notes_on_the_results": {"notes": ["No lower state came from starting with parallel or opposed spins."]}, "run_times": {"relaxation_and_ground_state": ["The learned potential PET-MAD, first guess at the structure, which DFT may not use (9 atoms): 10 s on 4 vCPUs (AMD EPYC).", "Our DFT code, r²SCAN single point, 11 runs (9 atoms): from 11 s (200 k-points, light settings) to 30 s (200 k-points, spin-polarised, light settings) on 4 vCPUs (AMD EPYC), summing to 3.8 min.", "Our DFT code, r²SCAN single point (9 atoms, 576 k-points): 11 s on 16 vCPUs (AMD EPYC).", "Our DFT code, r²SCAN relaxation, 2 runs (9 atoms): 15 s (243 k-points, 8 steps) and 17 s (576 k-points, 5 steps) on 16 vCPUs (AMD EPYC).", "Our DFT code, r²SCAN single point with band energies (9 atoms, 315 k-points, bands at 372 k-points): 13 s on 16 vCPUs (AMD EPYC).", "Our DFT code, r²SCAN single point with density of states (9 atoms, 120 k-points, 960-point k-mesh for the density of states): 13 s on 16 vCPUs (AMD EPYC).", "Our DFT code, r²SCAN+SOC single point with density of states (9 atoms, 120 k-points, 960-point k-mesh for the density of states): 31 s on 16 vCPUs (AMD EPYC).", "Together these used 43 vCPU-minutes."]}}